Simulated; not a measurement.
{"series": "Selective deposition: Rh(acac)₃ [tris(acetylacetonato)rhodium] on a layer of aniline on each surface", "what_changes": "the surface", "about": "These values are gathered from the members' own records, and the series may have further members that aren't given here. A pair of members is compared in the methods that have both. The methods disagree on it if two put it in opposite orders, each by more than any stated margin, and it's otherwise too close to tell if one is within that margin. Signs are counted likewise. A percentage is null where the mean size is within the margin. Agreement between methods doesn't show that they're right.", "quantities": [{"quantity": "the whole precursor's adsorption energy on the full layer, in eV", "methods_and_checks": ["Plane-wave PAW DFT on slabs in the DFT code. Learned potentials proposed the structures, r²SCAN+rVV10 converged them, and any other method is a single point on those. Energies have no zero-point terms. Each member has the fastest of its searched reactions, by transition-state theory at 250 °C and 10 Pa, so the sort can change along the series. A product can fall back until its by-product leaves, or until a further step uses it up, which is assumed to take a second. An H atom that splits off an arriving molecule on a metal is assumed not to return. The layer is one packing in a small periodic cell, on an ideal slab, and a missing molecule repeats in every cell. A real layer has a range of gaps, and boundaries and dirt, and can spread aside to make room. A co-reactant can also change it, as by hydrolysing a silane's remaining ligands. So these numbers don't say whether a real film grows. No barrier in a layer has been checked against a measurement. Forty cases on layers were searched again, from another seed and with twice the effort. In r²SCAN+rVV10, 76 bound states moved by 0.06 eV on average (5% of the binding), and three were lower by 0.2 to 0.9 eV. 126 reactions' tops moved by 0.15 eV (13% of their mean distance from the gas's level): 12 were lower by 0.2 to 1.3 eV, and 14 higher by 0.2 to 1.0. So the fastest rate at 250 °C moved over a hundredfold on 17 of 75 faces. Both searches share their potentials and their rules for sites, and can miss the same path. These are calculated steps on ideal slabs, and no forecast of whether or where a film grows, even where the methods agree. A rule that we built on such steps called 22 of 50 published cases of selective deposition rightly (44%), where always saying “no selectivity” gets 25."], "members": [{"member": "bare Ru(0001)", "r²SCAN+rVV10": -1.03, "rev-vdW-DF2": -0.83, "optB88-vdW": -1.17}]}, {"quantity": "the energy of the fastest reaction's top on the full layer, from the reactants, in eV"}, {"quantity": "the whole precursor's adsorption energy on the layer with one molecule missing, in eV", "methods_and_checks": ["Plane-wave PAW DFT on slabs in the DFT code. Learned potentials proposed the structures, r²SCAN+rVV10 converged them, and any other method is a single point on those. Energies have no zero-point terms. Each member has the fastest of its searched reactions, by transition-state theory at 250 °C and 10 Pa, so the sort can change along the series. A product can fall back until its by-product leaves, or until a further step uses it up, which is assumed to take a second. An H atom that splits off an arriving molecule on a metal is assumed not to return. The layer is one packing in a small periodic cell, on an ideal slab, and a missing molecule repeats in every cell. A real layer has a range of gaps, and boundaries and dirt, and can spread aside to make room. A co-reactant can also change it, as by hydrolysing a silane's remaining ligands. So these numbers don't say whether a real film grows. No barrier in a layer has been checked against a measurement. Forty cases on layers were searched again, from another seed and with twice the effort. In r²SCAN+rVV10, 76 bound states moved by 0.06 eV on average (5% of the binding), and three were lower by 0.2 to 0.9 eV. 126 reactions' tops moved by 0.15 eV (13% of their mean distance from the gas's level): 12 were lower by 0.2 to 1.3 eV, and 14 higher by 0.2 to 1.0. So the fastest rate at 250 °C moved over a hundredfold on 17 of 75 faces. Both searches share their potentials and their rules for sites, and can miss the same path. These are calculated steps on ideal slabs, and no forecast of whether or where a film grows, even where the methods agree. A rule that we built on such steps called 22 of 50 published cases of selective deposition rightly (44%), where always saying “no selectivity” gets 25."], "members": [{"member": "bare Ru(0001)", "r²SCAN+rVV10": -1.89, "rev-vdW-DF2": -1.26, "optB88-vdW": -1.46}]}, {"quantity": "the energy of the fastest reaction's top on the layer with one molecule missing, from the reactants, in eV"}]}